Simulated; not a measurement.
{"formula": "In3PO4", "space_group": "P6_3", "property": "point defect", "of": {"defect": "N on O's site", "site": ["O", "2b", "1/3", "2/3", 0.1896]}, "method": {"name": "HSE06 supercell at one k-point, with the atoms held where r²SCAN left them after a search in PBEsol, and corrected for its size", "program": "VASP 6.6.1, with our DFT code for the band gap and the permittivities, our DFT code for the step to the valence-band top, and pydefect 0.10.1 for the correction", "known_error": "Only two deep acceptors' levels were checked, which were 0.06 and 0.13 eV deeper than measured. Any check of this hybrid's levels against measurement, here or in the notes, used r²SCAN's step from the supercell's highest filled level to the valence-band top. None was repeated with the hybrid's own step, which is used here. That step is calculated in our DFT code, and is taken to be the same in VASP."}, "notes": ["Only the nearest neighbours are listed, so longer bonds may be left out.", "The remaining notes are on the crystal's structure and ground state.", "The gap of an oxide of Zn, Cd, In or tetravalent Sn in r²SCAN is often half the real one."], "caution": "Some of these results are doubtful; see the notes after them.", "structure": {"cell": {"a": 8.324, "c": 4.835}, "sites": [["In", "6c", 0.0871, 0.351, 0], ["P", "2b", "1/3", "2/3", 0.5107], ["O", "2b", "1/3", "2/3", 0.1896], ["O", "6c", 0.1319, 0.5513, 0.6177]], "relaxed_in": "r²SCAN", "starting_structure": "a calculated one, made by putting other elements into a structure from the Materials Project or the Crystallography Open Database and relaxing it with the learned potential PET-OMat"}, "values": {"host_band_gap_eV": 1.18, "stable_charges": [0, -1], "transition_levels": [{"charges": "0/-1", "above_valence_band_eV": null, "below_conduction_band_eV": null}]}, "ground_state": {"method": "r²SCAN", "program": "our DFT code", "energy_above_hull_meV_per_atom": 51, "magnetic_order": "none"}, "notes_on_the_results": {"notes": ["Charges from +1 to −1 were calculated, in a supercell of 48 atoms whose images lie 9.6 Å apart. There, at one mean-value k-point, away from Γ, VASP relaxed ten defect structures with PBEsol, and then, with r²SCAN, the best at each charge that the defect held. A relaxation stops, often at its first step in the second functional, once it is predicted to gain under 4 meV more in the first or 8 meV in the second, and that gain is counted. One that runs out of steps may have up to 50 meV left. The size correction (after Kumagai and Oba) uses a static permittivity of 19.4 to 19.8 by axis. Of two sites it is on the one that is lowest at a charge of −1, by 0.15 eV in PBEsol. Its other charges were started only there, and on another site its levels may differ.", "VASP then ran HSE06 on two of the defect's structures and on the perfect cell, with the atoms held. Those are the states that were stable in r²SCAN or might become so, and the hybrid hasn't tested any other charge. The valence-band top is the perfect cell's highest level, moved by HSE06's own step from its k-point to the true top, and the gap of 1.2 eV is HSE06's by our DFT code. The step from the perfect cell's highest filled level to the valence-band top is 0.30 eV, by two HSE06 runs in our DFT code on r²SCAN's structures: the perfect supercell at its one k-point, and the crystal's own cell on a k-mesh. Having only one k-point shifts that level, usually downwards through the exact exchange, and counting the step from it cancels that error.", "A carrier is widely spread in the hybrid. In so small a cell its exchange with itself and the size correction then make its level too deep, so that isn't settled. In our tests such acceptors came out 0.15 to 0.35 eV deeper than measured.", "As the Fermi level rises through the gap, the defect's charge goes from 0 to −1. (0/−1) isn't settled, and came out 0.11 eV above the valence-band top and 1.07 eV below the conduction-band bottom. No positive state was found to be stable in the gap.", "At a charge of −1, it has 1 P at 1.60 Å, where O had 1 P at 1.55 Å. At a charge of 0, with one unpaired electron and 47% of the atoms' spin on six In and one N, it has 1 P at 1.61 Å, where O had 1 P at 1.55 Å.", "At a charge of 0 a carrier has a wide orbital, which in so small a cell gains up to 0.15 eV too much by exchange with itself, so it may be bound that much less."]}, "run_times": {"this_property": ["Our DFT code, r²SCAN single point (16 atoms, 45 k-points): 10 s on 4 vCPUs (Intel Xeon).", "Our DFT code, HSE06 single point with band energies (16 atoms, 96 k-points, bands at 4 k-points): 3.0 min on 16 vCPUs (AMD EPYC).", "Our DFT code, r²SCAN single point with band energies (16 atoms, 96 k-points, bands at 4 k-points): 21 s on 4 vCPUs (AMD EPYC).", "Our DFT code, r²SCAN DFPT Γ-point phonons, permittivity and Born charges with their ground state (16 atoms, 96 k-points, further k-points of its own for the field's response): 85 s on 16 vCPUs (AMD EPYC).", "pydefect, finite-size charge corrections, 12 runs: 2 to 3 s each on 4 vCPUs (Intel Xeon), summing to 26 s.", "Our DFT code, HSE06 single point of the perfect supercell for the step to the valence-band top (48 atoms, 1 k-point): 16 s on 16 vCPUs (Intel Xeon).", "Our DFT code, HSE06 single point with band edges for the step to the valence-band top (16 atoms, 80 k-points): 73 s on 16 vCPUs (Intel Xeon).", "Its runs, timed or not, include those on the perfect crystal, and the semilocal search for the defect's structures."]}}